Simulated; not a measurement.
{"formula": "BiMg2ScO6", "space_group": "R3", "property": "dielectric response", "method": {"name": "r²SCAN perturbation theory, at 0 K", "program": "dft", "known_error": "In our tests of r²SCAN on salts of Pb or Bi, without spin–orbit coupling, the static permittivity was typically 17% from the measured one and up to 68% (12 crystals), and no electronic permittivity under 10 was compared with a measurement."}, "notes": ["r²SCAN can greatly overstate the polar distortion of a salt of Pb or Bi, and the frequencies and the static permittivity may then be well off.", "The indices and the reflectance, at normal incidence, hold well below the gap and above the vibrations, and the polarisability is by Clausius and Mossotti's relation. A single permittivity is a mean over directions, and the single index and the reflectance follow from the mean electronic permittivity. The principal indices are listed lowest first, and the birefringence is their spread.", "Tensors have x along a and y in the plane of a and b, and a Born tensor is that of the atom at its site's listed position, with a row for each direction of the field. An element's sites are numbered in the structure's order.", "The listed frequencies are harmonic, at Γ and transverse, with each degenerate set given once. Stability away from Γ wasn't calculated.", "The static permittivity is for a cell that keeps its shape, so it leaves out any part from a piezoelectric strain.", "The remaining notes are on the crystal's structure and ground state.", "The gap in r²SCAN is typically 20 to 30% too narrow, by our tests."], "values": {"static_permittivity": 13.6, "electronic_permittivity": 4.37, "ionic_permittivity": 9.21, "refractive_index": 2.09, "principal_refractive_indices": [2.075, 2.098, 2.098], "birefringence": 0.023, "reflectance_below_the_gap": 0.125, "electronic_polarisability_Å3_per_formula_unit": 14.6, "static_permittivity_tensor": [[12.9, 0, 0], [0, 12.9, 0], [0, 0, 15.0]], "electronic_permittivity_tensor": [[4.4, 0, 0], [0, 4.4, 0], [0, 0, 4.31]], "born_charges_e": [{"site": "Bi", "mean": 4.7, "tensor": [[4.68, -0.57, 0], [0.57, 4.68, 0], [0, 0, 4.73]]}, {"site": "Mg1", "mean": 2.11, "tensor": [[2.05, -0.35, 0], [0.35, 2.05, 0], [0, 0, 2.23]]}, {"site": "Mg2", "mean": 2.02, "tensor": [[2.19, 0.17, 0], [-0.17, 2.19, 0], [0, 0, 1.69]]}, {"site": "Sc", "mean": 4.19, "tensor": [[4.17, 0.93, 0], [-0.93, 4.17, 0], [0, 0, 4.23]]}, {"site": "O1", "mean": -2.19, "tensor": [[-2.41, -0.4, 0.54], [-0.37, -2.04, 0.46], [0.54, 0.63, -2.13]]}, {"site": "O2", "mean": -2.15, "tensor": [[-2.18, -0.26, 0.62], [-0.17, -2.1, 0.2], [0.64, 0.16, -2.17]]}], "infrared_active_frequencies_cm-1": [194, 223, 262, 267, 284, 303, 316, 360, 363, 397, 412, 440, 450, 496, 507, 535, 587, 645], "permittivity_that_each_adds": [0.13, 0.39, 1.77, 1.11, 0.42, 0.87, 0.19, 0.0, 0.93, 0.07, 1.05, 0.26, 1.2, 0.23, 0.19, 0.24, 0.16, 0.0], "other_optical_frequencies_cm-1": [], "highest_polar_longitudinal_frequency_cm-1": 684}, "structure": {"cell": {"a": 5.294, "c": 14.24}, "sites": [["Bi", "3a", 0, 0, 0], ["Mg", "3a", 0, 0, 0.2075], ["Mg", "3a", 0, 0, 0.7069], ["Sc", "3a", 0, 0, 0.4955], ["O", "9b", 0.034, 0.6692, 0.7683], ["O", "9b", 0.0336, 0.3659, 0.2687]], "relaxed_in": "r²SCAN", "starting_structure": "a calculated one from the Alexandria database"}, "ground_state": {"method": "r²SCAN", "program": "dft", "energy_above_hull_meV_per_atom": 5, "magnetic_order": "none"}, "notes_on_the_results": {"notes": ["Of the 9.21 that the ions add to the mean permittivity, 1.77 comes from the vibration at 262 cm⁻¹ (kinetic energy 43% O, 43% Sc and 11% Mg), 1.20 from that at 450 cm⁻¹ (87% O and 10% Mg) and 1.11 from that at 267 cm⁻¹ (76% O and 16% Mg). The lowest vibration that adds 0.1 or more is at 194 cm⁻¹ (36% Mg, 31% Bi, 17% Sc and 15% O), and adds 0.13. The polar vibrations' mean frequency, weighted by what each adds and taken over inverse squares, is 314 cm⁻¹.", "The lowest optical vibration's kinetic energy is 36% Mg, 31% Bi, 17% Sc and 15% O, and the highest one's 100% O."]}, "run_times": {"this_property": ["r²SCAN DFPT Γ-point phonons, permittivity and Born charges with their ground state (10 atoms, 5×5×5 k-mesh, further k-points of its own for the field's response): 22 s on 16 vCPUs (AMD EPYC)."]}}